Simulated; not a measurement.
{"formula": "Mn2IrN", "space_group": "P-6m2", "property": "magnetic moments under pressure", "method": {"name": "r²SCAN, from cells of slightly less and more volume with the shape and atoms relaxed, at 0 K", "program": "dft", "known_error": "In our tests of r²SCAN on three strongly magnetic metals, the net moment's fall with pressure was within 12% of the measured one in two of them, but three times too small in YFe₂, and in 29 crystals whose d ln m/d ln V was 1 or more, another meta-GGA found no magnetic order in half, and typically differed by a factor of two in the rest."}, "notes": ["r²SCAN can give V, Cr or Mn moments that are too large, or that the real metal lacks, and may then make it far too soft. In one test, on ten metals in which a third or more of the atoms were of those elements and had at least 1 μB, three bulk moduli were 24 to 43% below the measured ones, and the rest within 18%.", "The values leave out spin–orbit coupling.", "The remaining notes are on the crystal's structure and ground state.", "A non-collinear magnetic order, of which none was calculated, may be lower.", "r²SCAN can give a metal moments that are too large, or that the real one lacks, and can choose the wrong order.", "r²SCAN's large moments on Mn made several metals' volumes over 5% too large in our tests."], "caution": "The crystal's structure or ground state is in some doubt; see the notes after the results.", "values": {"log_moment_slope_with_log_volume": 1.13, "hydrostatic_bulk_modulus_GPa": 186}, "structure": {"cell": {"a": 2.787, "c": 6.74}, "sites": [["Mn", "2g", 0, 0, 0.3122], ["Ir", "1c", "1/3", "2/3", 0], ["N", "1d", "1/3", "2/3", 0.5]], "relaxed_in": "r²SCAN", "starting_structure": "a calculated one from the Open Quantum Materials Database"}, "ground_state": {"method": "r²SCAN", "program": "dft", "energy_above_hull_meV_per_atom": 137, "magnetic_order": "antiferromagnetic"}, "notes_on_the_results": {"notes": ["With 2% less and more volume (steps of 0.02 in ln V), and the shape and atoms relaxed, in the same magnetic order, the pressure changes by +3.88 and −3.55 GPa, which is a bulk modulus of 186 GPa. Each 1% of volume changes a by 0.36% and c by 0.27%.", "The integral of the spin density's size, which is 1.84 μB per atom, changes by −2.34% when squeezed and by +2.20% when stretched, so d ln m/d ln V is 1.13.", "The remaining notes are on the crystal's structure and ground state.", "In its magnetic order, a distortion strains the crystal by up to 0.6% and shifts atoms by up to 0.05 Å, which is averaged out in the structure that is given."]}, "run_times": {"this_property": ["r²SCAN relaxation in a fixed cell, 6 runs (16 atoms, 480 k-points, spin-polarised): from 26 s (1 step) to 85 s (4 steps) on 16 vCPUs (Intel Xeon), summing to 5.8 min."]}}